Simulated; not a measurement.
{"formula": "TiTa3Nb6", "space_group": "P2_1/m", "property": "orbital make-up of the electronic states", "method": {"name": "r²SCAN, with Löwdin's projections of the states", "program": "our DFT code", "known_error": "In our tests on 61 crystals, our DFT code and VASP agreed within 0.05 eV on a centre and 1 point on a share nine times in ten, but another choice of orbitals often changes a share by 10 to 60% of itself, and typically moves a centre by 0.1 eV, or by 0.3 for an early metal's d and 0.7 for a metal's p."}, "notes": ["Our DFT code projects the states on free atoms' orbitals, made orthogonal by Löwdin's method, and our own script averages over energy, so counts and shares are approximate.", "A shell's centre is the mean energy of the middle 80% of its filled states, over all its element's atoms, and its marks are the means around their 10% and 90% points. Its count includes its share of the bonds, so a formally empty shell has one too.", "Energies are from the Fermi level, and states are counted down to −17 eV. A shell may have gaps between its marks, so its centre is a mean and needn't be a level. Weight in a distant band can pull a mark far out, and the centre too.", "Densities of states are of both spins, and are converged to about 5%, except beside narrow peaks and in dips. Those at the Fermi level are averaged over about 0.1 eV, so beside a steep edge they take in its tail.", "The rest of the states lies in shells that aren't named, such as most elements' outer s, or in no orbital, as between the atoms. Most metals' empty p shells aren't projected on, so their neighbours' counts and shares take in part of that weight.", "These states are calculated without spin–orbit coupling, which would split Ta 5d."], "caution": "The crystal's structure or ground state is in some doubt; see the notes after the results.", "values": {"filled_shells": {"Ti 3d": {"electrons_per_atom": 2.8, "centre_eV": -1.14, "lower_mark_eV": -2.8, "upper_mark_eV": -0.2}, "Ta 5d": {"electrons_per_atom": 3.9, "centre_eV": -1.68, "lower_mark_eV": -3.4, "upper_mark_eV": -0.3}, "Nb 4d": {"electrons_per_atom": 4.3, "centre_eV": -1.65, "lower_mark_eV": -3.4, "upper_mark_eV": -0.3}}, "states_at_the_fermi_level_per_eV_per_atom": 1.36, "mean_states_per_eV_per_atom_in_ranges_from_the_fermi_level": {"−1.5 to 0 eV": 1.53, "−0.3 to 0 eV": 1.66, "0 to 0.3 eV": 1.2, "0 to 1.5 eV": 0.69}, "shares_at_the_fermi_level_percent": {"Nb 4d": 50, "Ta 5d": 24, "Ti 3d": 12, "the rest": 15}, "states_at_the_fermi_level_per_eV_per_atom_of_its_element": {"Ti 3d": 1.57, "Ta 5d": 1.08, "Nb 4d": 1.13}}, "structure": {"cell": {"a": 8.109, "b": 4.667, "c": 9.867, "beta": 106.13}, "sites": [["Ti", "2e", 0.0452, 0.25, 0.404], ["Ta", "2e", 0.2544, 0.25, 0.9988], ["Ta", "2e", 0.4434, 0.25, 0.5976], ["Ta", "2e", 0.6548, 0.25, 0.2021], ["Nb", "2e", 0.149, 0.25, 0.7023], ["Nb", "2e", 0.3507, 0.25, 0.3002], ["Nb", "2e", 0.5494, 0.25, 0.8972], ["Nb", "2e", 0.7485, 0.25, 0.5042], ["Nb", "2e", 0.8509, 0.25, 0.7991], ["Nb", "2e", 0.9513, 0.25, 0.0976]], "relaxed_in": "r²SCAN", "starting_structure": "a calculated one from the Alexandria database"}, "ground_state": {"method": "r²SCAN", "program": "our DFT code", "energy_above_hull_meV_per_atom": 24, "magnetic_order": "antiferromagnetic", "kind_of_order_is_decided_in_this_method": false}, "notes_on_the_results": {"notes": ["Within 1.5 eV of the Fermi level the density of states, per eV and atom and averaged over about 0.1 eV, is highest (1.81) at −0.25 eV. It stays above half of that from −1.73 to +0.47 eV, which reaches beyond those 1.5 eV. Within 1.5 eV of the Fermi level it is lowest (0.38) at +1.35 eV.", "The remaining notes are on the crystal's structure and ground state.", "The magnetic order is undecided, since the lowest states are too close to rank with confidence. DFT often gives a metal weak moments that the real one lacks, so this one's may not be real."]}, "run_times": {"this_property": ["Our DFT code, r²SCAN single point with density of states (20 atoms, 160 k-points, 882-point k-mesh for the density of states, spin-polarised): 14 min on 16 vCPUs (AMD EPYC)."]}}